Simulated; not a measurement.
{"formula": "Sr2SiS4", "space_group": "Pnma", "property": "electric field gradients and quadrupole couplings", "method": {"name": "r²SCAN+rVV10", "program": "dft", "known_error": "In our tests on 74 crystals, 83 quadrupole couplings of various elements lay typically 10% from the measured ones, and within 25% four times in five, though small ones can be far off."}, "notes": ["The gradients are for atoms at rest. Vzz is the tensor's principal value of largest size. A coupling is the size of eQVzz/h, for the isotope's tabulated quadrupole moment Q (Stone, IAEA, INDC(NDS)-0833, 2021). A site's number counts its element's sites in the structure's order.", "The remaining notes are on the crystal's structure and ground state.", "The gap in r²SCAN+rVV10 is typically 20 to 30% too narrow, by our tests."], "caution": "The crystal's structure or ground state is in some doubt; see the notes after the results.", "structure": {"cell": {"a": 13.947, "b": 8.709, "c": 6.367}, "sites": [["Sr", "4a", 0, 0, 0], ["Sr", "4c", 0.2228, 0.25, 0.4723], ["Si", "4c", 0.4037, 0.25, 0.9065], ["S", "4c", 0.0467, 0.25, 0.7162], ["S", "4c", 0.4093, 0.25, 0.2388], ["S", "8d", 0.1696, 0.5553, 0.2801]], "relaxed_in": "r²SCAN+rVV10", "starting_structure": "a guess, made by putting other elements into another crystal's structure, and relaxing or resizing it with learned potentials"}, "values": {"sites": {"Sr1": {"Vzz_1e21_V_per_m2": -5.43, "asymmetry": 0.36, "isotope": "87Sr", "quadrupole_coupling_size_MHz": 40.0, "highest_NQR_line_MHz": 6.6}, "Sr2": {"Vzz_1e21_V_per_m2": 4.29, "asymmetry": 0.13, "isotope": "87Sr", "quadrupole_coupling_size_MHz": 31.7, "highest_NQR_line_MHz": 5.27}, "Si": {"Vzz_1e21_V_per_m2": -0.56, "asymmetry": 0.58}, "S1": {"Vzz_1e21_V_per_m2": 11.1, "asymmetry": 0.09, "Vzz_axis": "towards a neighbouring Si", "isotope": "33S", "quadrupole_coupling_size_MHz": 18.7, "highest_NQR_line_MHz": 9.36}, "S2": {"Vzz_1e21_V_per_m2": 11.2, "asymmetry": 0.1, "Vzz_axis": "along c (towards a neighbouring Si)", "isotope": "33S", "quadrupole_coupling_size_MHz": 18.8, "highest_NQR_line_MHz": 9.43}, "S3": {"Vzz_1e21_V_per_m2": 11.0, "asymmetry": 0.04, "Vzz_axis": "towards a neighbouring Si", "isotope": "33S", "quadrupole_coupling_size_MHz": 18.5, "highest_NQR_line_MHz": 9.24}}}, "ground_state": {"method": "r²SCAN+rVV10", "program": "dft", "energy_above_hull_meV_per_atom": 44, "magnetic_order": "none"}, "notes_on_the_results": {"notes": ["By Löwdin's projections, S1's p orbital along the axis of Vzz holds 1.38 electrons, and the two across it 1.70 each on average; S2's p orbital along the axis of Vzz holds 1.36 electrons, and the two across it 1.72 each on average; S3's p orbital along the axis of Vzz holds 1.37 electrons, and the two across it 1.70 each on average. These counts move charge from anions to cations, so they compare only between sites with like neighbours, and to about 0.03 electron. In our tests such counts followed large changes of a gradient, but not always those of about 10%.", "The remaining notes are on the crystal's structure and ground state.", "The crystal lies 44 meV per atom above another structure of this formula, one from the Materials Project in space group P2_1/m."]}, "run_times": {"this_property": ["r²SCAN+rVV10 single point with electric field gradients (28 atoms, 48 k-points): 13 s on 16 vCPUs (AMD EPYC).", "r²SCAN+rVV10 single point (28 atoms, 48 k-points): 20 s on 16 vCPUs (AMD EPYC).", "Together these used 8.8 vCPU-minutes."]}}